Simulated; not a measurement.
{"formula": "Sc4Ti2C3S3", "space_group": "C2/c", "property": "band gap", "method": {"name": "HSE06, without phonons or spin–orbit coupling", "program": "dft", "known_error": "In our tests HSE06 closed several narrow gaps, of up to 0.3 eV, and an optical one of 0.75 eV. A zero can also be false where the real crystal has a lower symmetry."}, "notes": ["The calculation keeps the crystal's symmetry, so it could miss a gap that needs orbitals or charges to order, or atoms to pair."], "values": {"band_gap_eV": 0.0}, "structure": {"cell": {"a": 10.062, "b": 5.816, "c": 12.18, "beta": 105.95}, "sites": [["Sc", "8f", 0.119, 0.0803, 0.1059], ["Sc", "8f", 0.213, 0.0849, 0.394], ["Ti", "8f", 0.0539, 0.4156, 0.9068], ["C", "4c", 0.25, 0.25, 0], ["C", "8f", 0.0771, 0.2685, 0.5], ["S", "4e", 0, 0.903, 0.25], ["S", "8f", 0.1602, 0.4231, 0.2501]], "relaxed_in": "r²SCAN", "starting_structure": "a calculated one from the Open Quantum Materials Database"}, "ground_state": {"method": "r²SCAN", "program": "dft", "energy_above_hull_meV_per_atom": 92, "band_gap_eV": 0.0, "magnetic_order": "none"}, "run_times": {"this_property": ["HSE06 single point with band energies (24 atoms, 50 k-points, bands at 7 k-points): 93 s on 16 vCPUs (Intel Xeon).", "HSE06 single point (24 atoms, 50 k-points): 73 s on 16 vCPUs (Intel Xeon).", "Together these used 44 vCPU-minutes."]}}